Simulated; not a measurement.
{"formula": "Au2InSn", "space_group": "Pm", "property": "electric field gradients and quadrupole couplings", "method": {"name": "r²SCAN", "program": "dft", "known_error": "These runs use's own PAW data, which differ from the ground state's."}, "notes": ["The gradients are for atoms at rest. Vzz is the tensor's principal value of largest size. A coupling is the size of eQVzz/h, for the isotope's tabulated quadrupole moment Q (Stone, IAEA, INDC(NDS)-0833, 2021). A site's number counts its element's sites in the structure's order.", "Spin–orbit coupling is left out, which can move the gradients at and beside Au, In and Sn. In our tests it moved some heavy elements' by next to nothing, and Bi's in Bi₂Se₃ by over half."], "caution": "Some of these results are doubtful; see the notes after them.", "structure": {"cell": {"a": 4.165, "b": 3.869, "c": 5.579, "beta": 104.6}, "sites": [["Au", "1a", 0, 0, 0], ["Au", "1b", 0.3319, 0.5, 0.3789], ["In", "1a", 0.8507, 0, 0.4803], ["Sn", "1b", 0.4848, 0.5, 0.8975]], "relaxed_in": "r²SCAN", "starting_structure": "a calculated one from the Alexandria database"}, "values": {"sites": {"Au1": {"Vzz_1e21_V_per_m2": -6.82, "asymmetry": 0.33, "Vzz_axis": "towards a neighbouring In", "isotope": "197Au", "quadrupole_coupling_size_MHz": 90.2, "highest_NQR_line_MHz": 45.9}, "Au2": {"Vzz_1e21_V_per_m2": -7.63, "asymmetry": 0.58, "Vzz_axis": "towards a neighbouring Sn", "isotope": "197Au", "quadrupole_coupling_size_MHz": 101, "highest_NQR_line_MHz": 53.3}, "In": {"Vzz_1e21_V_per_m2": -5.4, "asymmetry": 0.34, "isotope": "115In", "quadrupole_coupling_size_MHz": 101, "highest_NQR_line_MHz": 16.7}, "Sn": {"Vzz_1e21_V_per_m2": -4.68, "asymmetry": 0.43}}}, "ground_state": {"method": "r²SCAN", "program": "dft", "energy_above_hull_meV_per_atom": 29, "magnetic_order": "none"}, "notes_on_the_results": {"notes": ["By Löwdin's projections in the DFT code, Au1's d orbitals hold 9.63 electrons, and dxy + dx²−y² − (dxz + dyz)/2 − dz² is 0.00, with z along the axis of Vzz; Au2's d orbitals hold 9.64 electrons, and dxy + dx²−y² − (dxz + dyz)/2 − dz² is +0.02, with z along the axis of Vzz. These counts move charge from anions to cations, so they compare only between sites with like neighbours, and to about 0.03 electron. A positive imbalance makes Vzz more positive, but uneven p orbitals, which aren't counted, often outweigh it.", "The gradient at Au1 and Au2 is less sure than the known error says. Those of linear gold(I) were 11 to 38% too small, and those of square-planar gold(III) up to 1.9 mm/s off, most of all where the measured one is near zero.", "At In and Sn, a coarser mesh of k-points may change the gradient by up to a quarter, or by 0.04 × 10²¹ V/m² where it is small.", "The remaining notes are on the crystal's structure and ground state.", "The crystal's relaxation moved far from the starting structure.", "The crystal lies 29 meV per atom above another structure of this formula, one from Alexandria in space group P2_1/m."]}, "run_times": {"this_property": ["r²SCAN single point with electric field gradients (4 atoms, 11,400 k-points): 2.5 min on 16 vCPUs (Intel Xeon).", "r²SCAN single point with electric field gradients on a coarser k-mesh as a check (4 atoms, 4,500 k-points): 1.9 min on 4 vCPUs (Intel Xeon).", "r²SCAN single point (4 atoms, 2,304 k-points): 21 s on 16 vCPUs (Intel Xeon).", "Together these used 53 vCPU-minutes."]}}